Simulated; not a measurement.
{"formula": "TaCo2", "space_group": "Fd-3m", "property": "surface energy and work function", "of": {"face": "(1 1 0)", "terminations": ["half a plane of Co, with TaCo at 1.19 Å beneath it as cut", "half a plane of Co, with TaCo at 1.19 Å beneath it as cut"]}, "method": {"name": "r²SCAN on a slab", "program": "dft", "known_error": "In our r²SCAN tests on four faces of Fe and Ni, work functions were 0.25 to 1.0 eV too low, and Fe's mean surface energy matched measurement; other magnets' are untested."}, "notes": ["The slab was started in the crystal's magnetic order, and no other was tried at the face.", "The surface stress is rough: in our test on one face of a metal, it went from 0.8 to 1.9 N/m with the mesh and the thickness.", "The moments are sizes, for each element's outermost atoms, however deep those lie. Each is within a sphere whose radius is about 0.4 of its atom's shortest bond, so a change in that bond at the face changes the value by that alone.", "The cut leaves half of one plane on each side, and a face that ends in a whole plane can have very different values.", "The cut breaks 43.4 Ta–Co (2.80 Å), 18.6 Co–Co (2.39 Å) and 6.2 Ta–Ta (2.92 Å) bonds per nm², for the two new faces together.", "The slab's two sides end in the same planes, but their atoms may lie differently, so its energy and stress are their means, and any pair of numbers has one for each.", "The slab is bare and stoichiometric. A learned potential (PET-OMat) chose its cut and starting positions, from which r²SCAN relaxed it, with its middle held. A reconstruction may have been missed, and no other thickness was tried.", "The values leave out spin–orbit coupling.", "The remaining notes are on the crystal's structure and ground state.", "A real form can lie above another if it is made at high pressure or temperature. DFT can also misrank two forms, as r²SCAN puts rutile above anatase, and hcp Co above bcc.", "r²SCAN puts the magnetic metals Cr, Fe and Co too low in energy beside many of their compounds, so one that has been made can seem unstable, most of all where that element is among its competing phases.", "r²SCAN can give a metal moments that are too large, or that the real one lacks, and can choose the wrong order."], "caution": "The crystal's structure or ground state is in some doubt; see the notes after the results.", "structure": {"origin_choice": 2, "cell": {"a": 6.754}, "sites": [["Ta", "8a", 0.125, 0.125, 0.125], ["Co", "16d", 0.5, 0.5, 0.5]], "relaxed_in": "r²SCAN", "starting_structure": "a measured one from the Crystallography Open Database", "slab": {"atoms": 60, "thickness_A": 11.9, "surface_cell": {"a": 4.78, "b": 13.51, "gamma": 90.0}}}, "values": {"mean_surface_energy_J_per_m2": 2.94, "work_function_eV": [4.39, 4.35], "mean_tensile_surface_stress_averaged_over_directions_N_per_m": 1.7, "outer_atoms_move_out_from_slab_middle_A": [{"Co": -0.15}, {"Co": -0.09}], "moment_within_spheres_of_topmost_atoms_μB": [{"Co": 1.71}, {"Co": 1.85}], "their_moment_within_spheres_in_the_crystal_μB": [{"Co": 1.52}, {"Co": 1.52}]}, "ground_state": {"method": "r²SCAN", "program": "dft", "energy_above_hull_meV_per_atom": 34, "magnetic_order": "ferromagnetic"}, "notes_on_the_results": {"notes": ["Another cut of this face gives 2.92 J/m², as the mean of its two sides.", "Another cut of this face gives 2.98 J/m².", "The remaining notes are on the crystal's structure and ground state.", "Another structure of this formula, one built by analogy in space group I4/mmm, lies 12 meV per atom below the crystal."]}, "run_times": {"this_property": ["The learned potential PET-OMat, first guess at the structure, which DFT may not use (6 atoms): 10 s on 4 vCPUs (AMD EPYC).", "The learned potential PET-OMat, screening and relaxations of candidate slabs, 3 runs (at most 96 atoms): from 33 s (1 face) to 2.6 min (7 faces) on 16 vCPUs, summing to 3.8 min.", "r²SCAN relaxation in a fixed cell, 6 runs (spin-polarised, cell with vacuum): from 3.2 min (18 atoms, 64 k-points, 6 steps) to 3.1 h (60 atoms, 24 k-points, 10 steps) on 16 vCPUs, summing to 6.9 h.", "r²SCAN single point, 5 runs (spin-polarised): from 4.0 min (12 atoms, 1,280 k-points) to 24 min (48 atoms, 64 k-points, cell with vacuum) on 16 vCPUs, summing to 53 min.", "r²SCAN single point, 2 runs (6 atoms, spin-polarised): 3.6 min (2,448 k-points) and 4.0 min (2,880 k-points) on 4 vCPUs (AMD EPYC).", "r²SCAN single point, 4 runs (spin-polarised): from 7.2 min (6 atoms, 2,688 k-points) to 44 min (30 atoms, 96 k-points, cell with vacuum) on 32 vCPUs, summing to 1.9 h.", "r²SCAN single point, with its SCF unconverged, 3 runs (spin-polarised): from 12 min (6 atoms, 2,688 k-points) to 41 min (30 atoms, 96 k-points, cell with vacuum) on 16 vCPUs (Intel Xeon), summing to 93 min.", "r²SCAN single point, with its SCF unconverged (60 atoms, 48 k-points, spin-polarised, cell with vacuum): 39 min on 32 vCPUs (AMD EPYC).", "r²SCAN single point, out of memory (60 atoms, 48 k-points, spin-polarised, cell with vacuum): 2 s on 32 vCPUs (Intel Xeon).", "Together these used 232 vCPU-hours.", "These runs were for 6 cuts of its faces together."]}}